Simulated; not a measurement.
{"property": "formation energy and charge levels of a defect in a 2D semiconductor or insulator", "host": "monolayer MoTe₂ (2H)", "formula": "MoTe2", "defect": "O on a site of Te", "symbol": "O_Te", "series": ["Atoms on a site of Te, in monolayer MoTe₂, with what is put in changing", "Monolayers with O on the site of an anion, with the host changing"], "method": "Plane-wave PAW DFT in our DFT code, on a free-standing monolayer that repeats only in its plane, with no symmetry and no vibrations. r²SCAN+rVV10 made 56 rough relaxations in a cell of 36 sites at one k-point, from different sites, remade bonds, random moves and net spins, and from the lowest neutral shapes among 120 relaxations in the learned potential PET-MAD and in another. r²SCAN+rVV10 relaxed the lowest few at each charge in the main cell of 108 sites at Γ, and HSE06, which has no dispersion here, relaxed the lowest few of those, and each charge's shape at the next. r²SCAN+rVV10 also tried HSE06's lowest. rev-vdW-DF2 relaxed only r²SCAN+rVV10's lowest, or failing that HSE06's. Each of these three functionals has its own lattice, which is held. Forces were brought under 0.025 eV/Å. The charges from −2 to +2 were tried. The screened hybrid is a single point on HSE06's structure. It is r²SCAN with a share of exact exchange that follows the sheet's calculated screening, from 5% at short range to 100% at long range. Spin–orbit coupling is only in the values that name it, which are single points with any moment along the normal. Each listed charge's lowest state in the main cell was tested by our DFT code's search for lower electronic states. A charged cell is corrected to a lone defect by our own form of the dielectric-slab correction (after Komsa and others, Phys. Rev. X 4, 031044), with r²SCAN+rVV10's static polarisabilities and the far atoms' potentials. VASP 6.6.1 repeated r²SCAN+rVV10's structures as single points.", "lab_check_and_known_error": "This kind missed its lab check for levels, sites and ionisation energies, and passed it for the type of doping. The levels were measured by tunnelling in Mo and W dichalcogenides on substrates, while these sheets are free, and are themselves uncertain by 0.1 to 0.35 eV. With spin–orbit shifts added, HSE06's one-electron levels missed 21 measured depths by 0.30 eV on average (14% of the gap, against a mark of 10%), mostly by being shallower, and ordered 87% of clearly different pairs rightly. Its charge transition levels missed 12 by 0.29 eV (15%), the screened hybrid's by 0.27 (14%), and both ordered only 55% rightly. HSE06 had the measured type of doping in 24 of 26 cases, and the site, shape or spin in 10 of 14, some of them measured on thicker crystals, and two hosts' ionisation energies missed by 3% on average. Before doubtful measurements were set aside those were 25 of 29, 10 of 15 and, for three hosts, 6%. No formation energy was checked against a measurement. In r²SCAN+rVV10, and mostly in Mo and W dichalcogenides, a cell about twice as large moved formation energies and levels by 0.02 eV on average (under 1% of the mean energy or gap), though a shallow carrier's can move by 0.2. In that functional VASP repeated 49 formation energies to 0.02 eV on average (0.7% of their mean size), and 99 levels to under 0.01 eV (0.3% of the gap). In 59 cases from across this kind, a search with three times the starts found an HSE06 state that was over 0.1 eV lower (4% of a typical gap) at 10 of 195 charges, by up to 0.85 eV, though at none in a Mo or W dichalcogenide.", "definitions": "A defect counts as named while its guests stay near their sites and no other atom leaves its own by most of a bond. Other defects of the same atoms, such as swaps, weren't searched in full. Charge transition levels are thermodynamic, between the lowest shapes and spins found at each charge, and include the weakly screened energy of charging a sheet in vacuum. Of the band gaps, only the screened hybrid's and G₀W₀'s have that energy too, so a level just beyond another method's edge (a negative depth) can be inside a free sheet's gap. The screened hybrid's depths can be a few tenths of an eV too large, as its gap is mostly wider than G₀W₀'s and lacks spin–orbit coupling. A substrate or a dielectric would narrow the gap, and make donors and acceptors shallower. A carrier spreads over the cell if its mean weight on the outer half of the atoms is over 60% of that on all. A charge that is only such a carrier isn't counted, and a method that doesn't hold a charge has no value for its levels. A defect that is positive at mid-gap acts as a donor, and one that is negative as an acceptor, while a neutral one may still be a deep trap. There two charges are given where a level lies within 0.1 eV, and a neutral defect's spread carrier counts as given up. The screening length is 2π times the in-plane polarisability. One-electron levels are Kohn–Sham eigenvalues above that method's valence band, aligned by the far atoms with no charge correction. They're among the ten bands on either side of the last filled one, less those that spread over the cell. Without spin or spin–orbit coupling each holds two electrons. HSE06's solid reservoirs have r²SCAN+rVV10's cells, which are scaled to its own minimum unless they hold layers, chains or molecules. In a limit that is rich in one of the host's elements, the monolayer sets the other's, and no further compound is considered. A method in which the monolayer is unstable against its elements has no such limits. Heights count from the bent sheet, and nearest atoms are in Å from the defect's middle, with z along the normal. Moments are Hirshfeld's. A small v is a vacancy.", "notes": ["O_Te(-1) has opposed moments in HSE06, which favours them, so it may be a broken-symmetry stand-in for the true spin state. Its largest moment is 0.9 μB there, and 0.7 in r²SCAN+rVV10.", "At the charge +2, r²SCAN+rVV10 didn't hold a further hole at the defect.", "At the charge +1, r²SCAN+rVV10 didn't hold a further hole at the defect.", "In HSE06 the level to the charge -2 lies well inside the conduction band, and isn't listed.", "In HSE06 and the screened hybrid the charge -1 is stable over less than 0.15 eV, which is within the method's error."], "host_values": {"lattice_constants_Å": {"HSE06": [3.512], "r²SCAN+rVV10": [3.54], "rev-vdW-DF2": [3.538]}, "bonds_in_HSE06_Å": {"Mo–Te": [2.7]}, "band_gap_eV": {"HSE06": 1.57, "screened hybrid": 1.9, "r²SCAN+rVV10": 1.17, "rev-vdW-DF2": 1.11, "r²SCAN+rVV10 with spin–orbit coupling": 1.04, "G₀W₀ from r²SCAN, on HSE06's structure": 1.67}, "valence_band_from_the_vacuum_eV": {"HSE06": -5.22, "screened hybrid": -5.4, "r²SCAN+rVV10": -5.08, "rev-vdW-DF2": -5.08, "r²SCAN+rVV10 with spin–orbit coupling": -4.95}, "static_screening_length_in_r²SCAN+rVV10_Å": 67.6, "carriers_trapped_by_the_perfect_sheet": {"about": "In the same cells and methods, the sheet with no defect was searched for a pair of holes or of electrons that traps itself, from joined atoms and broken bonds, and in HSE06 for a single carrier, from a few distortions. A positive depth means that they are lower trapped than in the band, and a negative one that the state is metastable. No barrier to trapping was calculated, and none of this was checked against a measurement.", "states": [{"carriers": "an electron", "structure_in_HSE06": "No bond is made or broken. The largest moment is 0.78 μB, on Mo.", "transition": "(0/-1)", "below_the_conduction_band_eV": {"HSE06": -0.06, "screened hybrid": 0.02}}, {"carriers": "two electrons", "structure_in_HSE06": "No bond is made or broken. The largest moment is 0.80 μB, on Mo.", "transition": "(0/-2)", "below_the_conduction_band_eV": {"HSE06": -0.33, "screened hybrid": -0.24}}]}, "formation_energy_eV_per_formula_unit": {"HSE06": -1.0, "r²SCAN+rVV10": -0.66, "rev-vdW-DF2": -0.53}}, "formation_energy_when_neutral_eV": {"from O₂ gas and solid Te (P3_121)": {"HSE06": -1.4, "r²SCAN+rVV10": -1.85, "rev-vdW-DF2": -1.95, "r²SCAN+rVV10 in VASP": -1.89}, "on the two limits": "They are lower bounds, since a guest's own compounds with the host's elements may form first, which can raise them by several eV.", "Mo-rich, with O from O₂ gas": {"HSE06": -1.9, "r²SCAN+rVV10": -2.18, "rev-vdW-DF2": -2.22}, "Te-rich, with O from O₂ gas": {"HSE06": -1.4, "r²SCAN+rVV10": -1.85, "rev-vdW-DF2": -1.95}}, "charge_with_the_Fermi_level_at_mid_gap": {"HSE06": "0", "screened hybrid": "0", "r²SCAN+rVV10": "0", "rev-vdW-DF2": "0"}, "charges_stable_within_the_gap": {"HSE06": [0, -1], "screened hybrid": [0, -1]}, "charge_transition_levels": [{"transition": "(0/-1)", "from_the_vacuum_eV": {"HSE06": -3.76, "screened hybrid": -3.66, "r²SCAN+rVV10": -3.73, "r²SCAN+rVV10 with spin–orbit coupling": -3.72, "r²SCAN+rVV10 in VASP": -3.73}, "above_the_valence_band_eV": {"HSE06": 1.46, "screened hybrid": 1.74, "r²SCAN+rVV10": 1.34, "r²SCAN+rVV10 with spin–orbit coupling": 1.23}, "below_the_conduction_band_eV": {"HSE06": 0.11, "screened hybrid": 0.16, "r²SCAN+rVV10": -0.17, "r²SCAN+rVV10 with spin–orbit coupling": -0.19}, "notes_on_the_results": {"caution": ["In HSE06 and the screened hybrid the perfect sheet's own level for trapped electrons is deeper than this one or within 0.2 eV of it, so in this step the defect holds them little better, if at all."]}}], "agreement_of_the_methods": "HSE06, r²SCAN+rVV10 and rev-vdW-DF2 agree on the sign of the formation energy from the elements, and span 0.55 eV, or 28% of the largest. HSE06, screened hybrid, r²SCAN+rVV10 and rev-vdW-DF2 agree on its charge at mid-gap. From the vacuum, the 3 functionals' (0/-1) levels span 0.10 eV, or 6% of HSE06's gap.", "states": [{"charge": 0, "method": "HSE06", "net_spin_μB": 0, "structure": "One O lies 0.90 Å inwards from a site of Te, with 3 Mo at 2.04 Å. Of the host's atoms, these have drawn together: Mo–Mo from 3.51 to 3.14 Å (×3).", "Bader_charges_e": ["O -1.13"], "one_electron_levels_in_the_gap_eV": {"HSE06": [], "r²SCAN+rVV10 with spin–orbit coupling": []}, "nearest_atoms": ["O 0.00 0.00 0.79", "Mo 0.00 -1.81 -0.15", "Mo -1.57 0.91 -0.15", "Mo 1.57 0.91 -0.16", "Te 0.00 0.00 -2.19", "Te -1.70 2.92 1.70", "Te 1.67 -2.93 1.70", "Te 3.38 0.02 1.70", "Te 1.70 2.92 1.70", "Te -1.67 -2.93 1.70", "Te -3.38 0.02 1.70", "Mo 3.49 -2.01 -0.07", "Mo -3.49 -2.01 -0.07", "Mo 0.00 4.03 -0.07"]}, {"charge": -1, "method": "HSE06", "net_spin_μB": 1, "structure": "One O lies 0.87 Å inwards and 0.13 Å sideways from a site of Te, with 3 Mo at 2.04 Å. Of the host's atoms, these have drawn together: Mo–Mo from 3.51 to 3.06 Å, Mo–Mo from 3.51 to 3.07 Å and Mo–Mo from 3.51 to 3.14 Å.", "largest_moments_μB": ["Mo 0.90", "Mo 0.76", "Mo -0.56", "Mo -0.12", "Mo 0.08", "Mo -0.07", "Mo -0.07"], "Bader_charges_e": ["O -1.12"], "one_electron_levels_in_the_gap_eV": {"HSE06": ["0.58: up, filled, 73% on Mo, 25% on Te"], "r²SCAN+rVV10 with spin–orbit coupling": ["0.75: filled"]}, "charge_correction_eV": 0.65, "nearest_atoms": ["O 0.00 0.00 0.81", "Mo 0.06 -1.79 -0.17", "Mo -1.53 0.93 -0.17", "Mo 1.54 0.91 -0.17", "Te 0.04 0.02 -2.22", "Te 1.77 -2.86 1.69", "Te -1.59 2.95 1.68", "Te 1.84 2.97 1.65", "Te 3.50 0.12 1.63", "Te -1.59 -2.89 1.69", "Te -3.30 0.05 1.70", "Mo -3.40 -1.97 -0.08", "Mo 0.10 4.09 -0.08"]}], "run_times": ["r²SCAN+rVV10 single point in our DFT code (36 atoms): 14 s on 4 vCPUs (AMD EPYC).", "r²SCAN+rVV10 rough relaxations of the search, up to eight in turn, in our DFT code, 13 runs (36 atoms): 47 to 1,571 s each on 4 vCPUs (AMD EPYC, Intel Xeon).", "relaxations with a learned potential, and not DFT (36 atoms): 8 s on one shared H100.", "relaxations with the learned potential PET-MAD, and not DFT (36 atoms): 82 s on 16 vCPUs (AMD EPYC).", "r²SCAN+rVV10 single point in our DFT code, 4 runs (108 atoms): 46 to 161 s each on 16 vCPUs (AMD EPYC).", "r²SCAN+rVV10 relaxation in our DFT code, 6 runs (108 atoms): 89 to 351 s each on 16 vCPUs (AMD EPYC, Intel Xeon).", "HSE06 single point in our DFT code (108 atoms): 408 s on 16 vCPUs (AMD EPYC).", "HSE06 relaxation in our DFT code, 5 runs (108 atoms): 279 to 2,449 s each on 16 vCPUs (AMD EPYC, Intel Xeon).", "HSE06 search for a lower electronic state in our DFT code, in which at least one calculation stopped for want of memory, 2 runs (108 atoms): 697 to 1,150 s each on 16 vCPUs (AMD EPYC).", "HSE06 search for a lower electronic state in our DFT code, 2 runs (108 atoms): 2,178 to 2,622 s each on 60 vCPUs (Intel Xeon).", "r²SCAN+rVV10 search for a lower electronic state in our DFT code, 2 runs (108 atoms): 469 to 522 s each on 16 vCPUs (AMD EPYC).", "screened hybrid single point in our DFT code (108 atoms): 43 s on one H200.", "screened hybrid single point with a search for a lower electronic state in our DFT code (108 atoms): 55 s on one H200.", "rev-vdW-DF2 single point in our DFT code (108 atoms): 52 s on 16 vCPUs (AMD EPYC).", "rev-vdW-DF2 relaxation with a search for a lower electronic state in our DFT code, 3 runs (108 atoms): 63 to 1,139 s each on 16 vCPUs (AMD EPYC, Intel Xeon).", "r²SCAN+rVV10 spin–orbit single point in our DFT code (108 atoms): 17 s on one H100.", "r²SCAN+rVV10 spin–orbit single point with a search for a lower electronic state in our DFT code, 2 runs (108 atoms): 25 to 71 s each on one H200.", "screened hybrid single point with a search for a lower electronic state in our DFT code (108 atoms): 204 s on one H100.", "HSE06 search for a lower electronic state in our DFT code (108 atoms): 8,407 s on 32 vCPUs (AMD EPYC).", "screened hybrid single point with a search for a lower electronic state in our DFT code (108 atoms): 6,185 s on 32 vCPUs (AMD EPYC)."]}